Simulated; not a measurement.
{"formula": "K3BSe3", "space_group": "C2/c", "property": "band gap", "method": {"name": "HSE06, without phonons or spin–orbit coupling, but for the values that name the coupling", "program": "dft", "known_error": "In our tests on 150 semiconductors to which it gave 1 to 4 eV, HSE06 missed the measured gap by 0.3 eV on average, and was up to about 1 eV too narrow in ionic ones."}, "notes": ["HSE06's band edges were sought on its k-mesh, at points where the ground state's bands lie at or near their edges, and where its own levels pointed to a narrower gap. So a place that symmetry doesn't fix is usually taken from those bands, and is only rough.", "Coordinates of k are in the reciprocal axes of the conventional cell."], "structure": {"cell": {"a": 13.111, "b": 7.369, "c": 9.595, "beta": 115.82}, "sites": [["K", "4c", 0.25, 0.25, 0], ["K", "8f", 0.0991, 0.21, 0.5014], ["B", "4e", 0, 0.5779, 0.25], ["Se", "4e", 0, 0.8491, 0.25], ["Se", "8f", 0.1273, 0.4454, 0.2381]], "relaxed_in": "r²SCAN+rVV10", "starting_structure": "a calculated one from the Open Quantum Materials Database"}, "values": {"band_gap_eV": 3.15, "gap_type": "indirect", "valence_top_at": "near k = (0, 0.67, 0)", "conduction_bottom_at": "near k = (0.38, 0, 0.32)", "least_direct_gap_eV": 3.23, "least_direct_gap_at": "near k = (0, 0.69, 0)", "band_gap_with_spin_orbit_eV": 3.14}, "ground_state": {"method": "r²SCAN+rVV10", "program": "dft", "energy_above_hull_meV_per_atom": 12, "band_gap_eV": 2.53, "magnetic_order": "none"}, "notes_on_the_results": {"notes": ["The gap with spin–orbit coupling is HSE06's, less the 0.01 eV that the coupling takes from the gap in r²SCAN on this structure.", "The remaining notes are on the crystal's structure and ground state.", "The crystal lies 12 meV per atom above another structure of this formula, one built by analogy with a form of K₃BS₃, in space group P2_1/c."]}, "run_times": {"this_property": ["HSE06 single point with band energies (14 atoms, 3×3×3 k-mesh, bands at 7 k-points): 18 s on 16 vCPUs (AMD EPYC).", "r²SCAN single point (14 atoms, 3×3×3 k-mesh): 10 s on 4 vCPUs (Intel Xeon).", "r²SCAN single point (14 atoms, 100 k-points): 12 s on 16 vCPUs (Intel Xeon).", "r²SCAN single point with band energies (14 atoms, 3×3×3 k-mesh, bands at 63 k-points): 10 s on 16 vCPUs (AMD EPYC).", "r²SCAN single point with band energies, 2 runs (14 atoms, 3×3×3 k-mesh): 22 s (bands at 11 k-points) and 26 s (bands at 26 k-points) on 4 vCPUs (Intel Xeon).", "r²SCAN+SOC single point with band energies (14 atoms, 3×3×3 k-mesh, with a search for the band edges over many further k-points): 24 s on 16 vCPUs (Intel Xeon).", "Together these used 21 vCPU-minutes.", "Of these, the runs added for a study of the band edges with spin–orbit coupling (methods run: r²SCAN, r²SCAN+SOC) used 16 vCPU-minutes.", "A calculation may also rest on runs that weren't added for it."]}}